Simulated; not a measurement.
{"formula": "Ag9ZnAl2", "space_group": "P4/mmm", "property": "Bader charges", "method": {"name": "r²SCAN, with Bader's analysis of the density", "program": "our DFT code", "known_error": "In our tests on over 100 crystals, our DFT code's and VASP's mean charges of an element differed by 0.01 e in the median, and by about 0.3 e at most, in perchlorates, where our DFT code's match a calculation with all the electrons."}, "notes": ["Sites are numbered by element in the order of the structure's list, and are given only where an element's atoms differ by 0.05 e or more.", "A Bader charge is not an oxidation state: in a salt it's usually smaller, and in an alloy it also counts how the atoms share the space.", "Our own script averages the atoms' charges, and gives any maximum of the density on a bond between two like atoms of a non-metal or metalloid to those atoms.", "Electrons between the atoms, as in an electride, count as an atom's unless the density has a maximum there."], "structure": {"cell": {"a": 4.049, "c": 12.152}, "sites": [["Ag", "1a", 0, 0, 0], ["Ag", "2e", 0, 0.5, 0.5], ["Ag", "2g", 0, 0, 0.3327], ["Ag", "4i", 0, 0.5, 0.1663], ["Zn", "1c", 0.5, 0.5, 0], ["Al", "2h", 0.5, 0.5, 0.333]], "relaxed_in": "r²SCAN", "starting_structure": "a calculated one from the Alexandria database"}, "values": {"mean_charges_e": {"Ag": -0.26, "Zn": 0.32, "Al": 1.01}, "charges_of_unlike_sites_e": {"Ag1": -0.12, "Ag2": -0.33, "Ag3": -0.34, "Ag4": -0.22}, "mean_basin_volumes_Å3": {"Ag": 17.9, "Zn": 13.9, "Al": 11.9}}, "ground_state": {"method": "r²SCAN", "program": "our DFT code", "energy_above_hull_meV_per_atom": 44, "magnetic_order": "none"}, "run_times": {"this_property": ["Our DFT code, r²SCAN single point with Bader charges (12 atoms, 432 k-points): 30 s on 4 vCPUs (Intel Xeon)."]}}